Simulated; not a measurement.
{"film": "ZrSi2", "face": "ZrSi₂(021)", "precursor": "ZrF4", "co_reactants": ["SiH4"], "about": "A calculated cycle of thermal atomic layer deposition (ALD), in growth on one face of the film itself, so it says nothing of nucleation on another material. Its values are calculated, and use a measurement only where they say so. The precursor and the process may never have been tried, and volatility wasn't calculated. * marks an adsorbed species, (g) a gas and (s) a solid. Formulas show which atoms are joined, and no multiple bonds.", "caveat": "In rev-vdW-DF2's tests of this slab with Cl, CO and an adatom, a finer k-mesh than the energies' moved an energy of adsorption by up to 0.02 eV (1.3%), a wider cell (where the site was the same) by 0.03 eV (2.3%), and more held layers by 0.10 eV (7.1%), where the percentages are of those energies' mean size. By rev-vdW-DF2's static energies this ending would take up more Si even at the film's Si-poor limit, so a lone fragment here binds to a face that would probably be partly covered.", "series": ["Thermal ALD on ZrSi₂(021) with SiH4, in which the metal's precursor changes", "Thermal ALD on ZrSi₂(021) from ZrF4, in which the co-reactant changes", "Thermal ALD from ZrF4 and SiH4, in which the film or its face changes"], "conditions": "ZrF4 at 10 Pa for 2 s, then SiH4 at 100 Pa for 10 s, each followed by 5 s in vacuum. Single ZrF4 units are in equilibrium with larger molecules, which are taken to land as such units with no barrier.", "method": {"slab": "The slab was cut from the crystal at rev-vdW-DF2's lattice (a = 3.698, b = 14.789, c = 3.674 Å), and is 8.9 Å thick, with its lowest 56% of atoms held and Si outermost. In rev-vdW-DF2 it had the lowest surface energy, by only 2.8%, of 36 endings of 9 low-index faces that aren't polar, each in its smallest cell, at chemical potentials midway between those of the film's equilibria with its two neighbouring solids.", "dft": "Plane-wave PAW DFT in our DFT code. Each adsorbed fragment and each step was calculated alone on a slab about 11 to 14 Å wide. Learned potentials proposed poses and paths, and rev-vdW-DF2 gave the structures and the adsorbates' harmonic vibrations. r²SCAN+rVV10, optB88-vdW and RPBE are single points on those. optB88-vdW is close kin to rev-vdW-DF2, so their agreement shows little. RPBE has no dispersion, and can leave a molecule unbound on those structures, which acts as a false barrier to its landing, so its kinetics means little for bulky precursors.", "network": "The steps were listed by rule: the loss of each ligand, the scissions of small fragments, chosen transfers of H and of ligands, and the ways to volatile products. A step outside that list may be faster. A metal complex or silane that any of our cycles doses is taken only in the pose in which it lands, even where a step makes it on the face. Some have a form that is lower by 0.2 to about 2 eV, so such a step can be far too slow.", "rates": "Harmonic transition-state theory, on the adsorbates' own modes less a saddle's lowest, with those under 50 cm⁻¹ raised to that, and ideal gases with their full entropy. There's no tunnelling, and equivalent paths count once. Diffusion and a molecule's landing in its adsorbed state are assumed to have no barrier. An atom joins or leaves a solid, with no barrier, as a bare adatom. On a flat face a lone one usually lies well above the solid, so the last ligand may leave more easily at a real step or island. A metal atom can also do so with one of the face's O, as at a kink, and in a further run with one halogen. Either can give etching, which may or may not be real. Where DFT's layers of a compound film's own elements, or of Al or Zn, gather into islands, atoms also pass straight between those and the solids, which can speed etching as well as growth, though a step's values are a lone adatom's. Other atoms first have to leave theirs.", "simulation": "Our own mean-field rate equations, with 15 sites a nm² and nothing fitted to measurements, ran from the clean face for up to 100 cycles. Residues can go on building up for thousands, so even a growth that isn't marked as still changing may later fall, or stop. By-products never return, one with a metal, Si or B but no C or H leaves no faster than its vapour pressure in that functional allows (where it isn't also a reactant, and the calculated solids and 100 Pa of O2 can make it up; RPBE's is often many powers of ten above the others', and can give false etching), and the face keeps its structure. In a cycle, residues stay on top and block the face, and a solid that their chemical potentials favour is only noted. The precursor was also run by itself, on the steps that all its cycles on this face share, and once more with its metal's carbides, nitrides, oxides and phosphides free to grow and one atomic layer of the film within reach. Any carbon of its own can also become graphite, with no barrier, in a third such run, and in no other. In those three its own O, and its N except on a nitride, are crowded as its other fragments are. No other solid has a surface of its own, so the model can miss the growth of an oxide that ends a real window. The cycles ended sooner only where they repeated exactly, or were very slow to integrate. Any others are marked as still changing if their deposit varied by over 5% plus 0.005 atoms a nm² in the last 30, unless they swing. A swing's mean can depend on the time steps. The metal and each calculated compound of the film's two elements can grow, with no barrier to nucleation or to mixing, though a bare metal atom reaches a compound only through its pure solid, and one atomic layer of the earlier film can react in each cycle, or in the whole of a reactant's run by itself. Many windows rest on that depth. Si or B that nothing takes up stays adsorbed, so its dose limits itself by assumption. Bare foreign adatoms that are under 1e-20 a site name no solid, unless the face also holds islands of them, or bare carbon chains.", "crowding": "A fragment's binding weakens as in DFT's layers of it, or of one with the same two or more atoms other than H, and steeply beyond the densest, which a small cell can make too sharp for a large ligand. Any other, and NH3, is raised by the layer's spreading pressure times its van der Waals footprint, and if it's volatile by at most its binding. Any attraction in DFT's layers is left out, unless single atoms gather into islands. A gas with a calculated vapour pressure counts as volatile above 1e-4 Pa, a sharp switch that can itself start or stop the growth. Only this cycle's own layers lend their curves, so another cycle on this face may crowd the same fragment differently. A molecule that may lie on top of the layer takes almost no room, so one that evaporates slowly can pile up past a layer. A metal complex's saddle is raised as its reactants are, and any other by the mean of its two sides. There are no hydrogen bonds between unlike species, so NH3 and H2O are hindered too much. In 5678 of our rev-vdW-DF2 calculations of a fragment or a saddle in a layer of another, made after this rule was chosen, the mean rise was 0.52 eV, and 0.80 eV by this rule, whose mean error was 0.50 eV (77% of the rises' mean size). 40% of those layers were of O, CO, Cl or F, and 75% on pure metals. A full layer can jam, since a step's products need their whole size in it, which can give a false lack of growth. Growth can be very sensitive to those sizes: making one residue 7% smaller cut one cycle's a hundredfold, and giving fragments that differ only in H their own sizes, in place of one, moved some onsets by over 200 K, in several functionals alike. The model also assumes that H crowds only H, that bare metal atoms crowd only each other, that a co-reactant's own O, N, halogen, Si, B, Al or Zn species crowd only each other (but for O beside a halide or oxide precursor), and that all the rest crowd each other. In DFT's layers those groups do crowd each other. The assumption stands in for a real layer's defects and for reactions on top of it, so the groups' amounts can add up to more than a real face holds. One further run has a single group."}, "checks_against_measurements": ["This model missed our pass mark against published processes (70% of each outcome right, and temperatures within 50 K, better than guessing their median and 75% in order). So did an earlier version, whose cases guided its changes. It ran at its own doses, on flat faces, and is fitted to no case, but wasn't built blind to any. Growth counted, self-limited or not, at any temperature that the paper tried, unless one foreign solid stayed favoured. The figures are rev-vdW-DF2's. Its new cases are too few for a pass. Of 6 processes that grew the metal, it grew it in 3, but all of those are just old cases with one more dose. In 6 that grew an oxide or a nitride, it grew no metal, but nothing else either. For 7 precursors, its temperatures of decomposition were a mean 219 K from the published ones (42% of the absolute temperature; +162 K with its sign), or 120 K (23%; +40 K) if their carbon can become graphite, against 85 K for guessing their median. Many of the published ones are only upper bounds, and one is disputed. On the old cases, which are no test of the changes, it grew the metal in 19 of the 24 that did (RPBE in 4, and rev-vdW-DF2 in 2 if every adsorbate crowds every other), and wrongly in 3 of the 11 that didn't. It was off by 78 K (16%; +58 K) in 18 lowest reported temperatures of growth, against 47 K for guessing, and by 267 K (50%; +255 K) in 8 of decomposition, or 126 K (24%; +37 K) with graphite, against 86 K. Temperatures outside 50 to 650 °C count as those ends, and without graphite 9 of the 15 precursors didn't decompose below 650 °C. Most of the processes that grew the metal burn the ligands of Ru, Rh or Ir, and none confirms the model's growth from a chloride, or of a silicide or an aluminide.", "The model also missed our pass mark on published processes for Co, Cu, Ni, Pt, W and four nitrides, with no silicide or aluminide among them. They were listed beforehand, but the model was then changed after runs on closely related cycles, and a few weren't calculated. In rev-vdW-DF2 it grew the metal in 13 of 15 that did (7 if every adsorbate crowds every other, and 4 in RPBE), though two of those were only a Cu precursor's own decomposition. The count stayed at 13 until more of nitrogen's steps were added, which made it 14, but that came after these results had been seen, so the gain is no test. It grew the metal in just 2 of 12 more that had been set aside as poorer tests. It grew a conducting nitride in 2 of 10 that did, and only from 450 °C. Of 28 that gave an oxide, another nitride or nothing, it wrongly grew the conductor in 11 (4 with that crowding), and nothing in 14. With O₂ or O₃ as the only co-reactant, all 12 processes of Co, Cu, Ni and W really gave oxides, but it gave the metal in 7. It was off by a mean 122 K (23% of the absolute temperature; +89 K with its sign) in 11 lowest reported temperatures of growth, most of all on the nitrides, against 79 K for guessing their median. In 11 temperatures of decomposition, many only bounds and none on Cu or Ni, it was off by 264 K (51%; +264 K), or 135 K (26%; +84 K) with graphite, against 66 K. Those figures count as 650 °C the 2 that didn't grow below that, and the 7 that didn't decompose (1 with graphite).", "Against the tabulated enthalpies of 26 whole reactions of 12 precursors (halides, carbonyls and RuO₄), for each molecule of precursor, the mean absolute error was 1.57 eV (47% of the mean size) in rev-vdW-DF2, 1.59 (47%) in r²SCAN+rVV10, 1.94 (57%) in optB88-vdW and 1.76 (52%) in RPBE. Every one was too far uphill in every method, so the methods' spread doesn't show this error. VASP repeated three of them in all but RPBE, and was a further 0.05 to 0.36 eV uphill (2% to 13% of the error). In rev-vdW-DF2, 93 differences between them of over 0.3 eV (5.1 on average) were 15% off, and 95% had the right sign. So rev-vdW-DF2 missed our pass mark (0.5 eV and 15%). For 3 that burn two precursors' ligands, the mean absolute error was 5.53 eV (8.9% of the mean size) in rev-vdW-DF2, 4.46 (7.1%) in r²SCAN+rVV10, 5.67 (9.1%) in optB88-vdW and 4.88 (7.8%) in RPBE. So rev-vdW-DF2 missed our pass mark (the same).", "Against 15 barriers of small molecules on Ru, Rh, Ir and NiAl, derived from measurements (three are those of functionals that match molecular beams, one of them RPBE), the mean absolute error was 0.41 eV (46% of the mean size) in rev-vdW-DF2, 0.50 (55%) in r²SCAN+rVV10, 0.35 (39%) in optB88-vdW and 0.16 (18%) in RPBE. On average rev-vdW-DF2 put the 7 from the gas 0.56 eV (77%) too low, the 5 splittings on the surface 0.29 eV (31%) too low and the 3 recombinations 0.28 eV (22%) too high. In rev-vdW-DF2, 29 differences between them of over 0.2 eV (0.87 on average) were 58% off, and 86% had the right sign. So rev-vdW-DF2 missed our pass mark (0.2 eV and 25%, with differences under 50% off and 85% right in sign). RPBE met it. Trends between faces are barely tested. No measured case had a halogen, a precursor or a large ligand, or was on Mo or a silicide.", "Against 9 binding energies of H, O and small molecules on Ru, Rh and Ir, derived from measurements, the mean absolute error was 0.33 eV (29% of the mean size) in rev-vdW-DF2, 0.49 (43%) in r²SCAN+rVV10, 0.33 (29%) in optB88-vdW and 0.29 (25%) in RPBE. In rev-vdW-DF2, all of them were too strong. RPBE's error is mostly that of NH₃ and two alkanes, which it binds too weakly or not at all. In rev-vdW-DF2, 7 differences between them of over 0.2 eV (0.61 on average) were 25% off, and 100% had the right sign. So rev-vdW-DF2 missed our pass mark (0.2 eV and 25%, with differences under 50% off and 85% right in sign). Trends between faces are barely tested. No measured case had a halogen, a precursor or a large ligand, or was on Mo or a compound."], "this_network": {"fragments": 25, "steps": {"with a saddle": 30, "with an estimated top": 3, "dropped, since a fragment of theirs falls apart by itself": 1}, "layers": 7}, "how_steps_are_given": "Each functional's list is the reaction energy and the barrier (electronic, in eV), and log10 of the rate constant per second at 200, 300 and 400 °C. All are for the bare face, and count from reactants that lie apart, so crowding changes them. A rate is the constant times each reactant's coverage, and a landing's is for one site at its dose's pressure. The bonds and the prefactor are rev-vdW-DF2's, and the prefactor goes with the electronic barrier at 300 °C. The lists of fastest steps rank only scissions, chosen transfers and desorption, and not additions or most other reverse steps, which may be faster.", "cycle": {"simulation": "rev-vdW-DF2's at 375 °C", "outcome": "self-limited growth", "its last cycle's balance for each Zr atom, to two figures, without traces but with side reactions, which an endless supply of gas can make huge": "ZrF4(g) + 4 SiH4(g) → ZrSi2(s) + 2 SiF2(g) + 8 H2(g)", "route": "One closed route along that cycle's net flows, for one unit of ZrSi2. Others run beside it, so its net reaction needn't be the balance.", "net": {"reaction": "ZrF4(g) + 4 SiH4(g) → ZrSi2(s) + 2 SiF2(g) + 8 H2(g)", "electronic energy, and free energy at 200, 300 and 400 °C with each gas at 1 bar, in eV": {"rev-vdW-DF2": [1.76, -1.22, -1.78, -2.36], "r²SCAN+rVV10": [2.47, -0.51, -1.07, -1.64], "optB88-vdW": [2.19, -0.79, -1.35, -1.93], "RPBE": [2.8, -0.18, -0.74, -1.31]}, "agreement": "The functionals agree on the sign at 300 °C, where they differ by up to 1.04 eV, or 84% of its mean size."}, "doses": [{"dose": "ZrF4", "sum": "ZrF4(g) + 4 Si* → ZrSi2(s) + 2 SiF2(g)", "steps": [{"step": "ZrF4(g) → ZrF4*", "rev-vdW-DF2": [-1.19, 0.0, 3.8, 3.8, 3.7], "r²SCAN+rVV10": [-1.5, 0.0, 3.5, 3.7, 3.7], "optB88-vdW": [-1.26, 0.0, 3.8, 3.8, 3.7], "RPBE": [0.11, 0.11, -2.5, -2.0, -1.7]}, {"step": "ZrF4* + Si* → ZrF3* + SiF*", "times": "2", "note": "Its top is the highest of several saddles.", "rev-vdW-DF2": [-0.22, 0.71, 6.6, 7.9, 8.9], "r²SCAN+rVV10": [-0.24, 0.77, 5.9, 7.4, 8.4], "optB88-vdW": [-0.09, 0.69, 6.9, 8.1, 9.0], "RPBE": [-0.49, 0.35, 10.5, 11.1, 11.6], "bonds_at_the_saddle": "Zr–F 2.08 Å, F–Si 1.99 Å", "log10_prefactor": 14.2}, {"step": "ZrF3* → ZrF2* + F*", "rev-vdW-DF2": [0.29, 0.96, 2.8, 4.6, 5.8], "r²SCAN+rVV10": [0.25, 1.03, 2.0, 3.9, 5.2], "optB88-vdW": [0.35, 0.97, 2.7, 4.5, 5.7], "RPBE": [0.26, 0.88, 3.6, 5.3, 6.4], "bonds_at_the_saddle": "Zr–F 2.28 Å", "log10_prefactor": 13.0}, {"step": "ZrF2* → ZrF* + F*", "rev-vdW-DF2": [0.24, 0.83, 4.0, 5.5, 6.6], "r²SCAN+rVV10": [0.23, 0.89, 3.3, 5.0, 6.1], "optB88-vdW": [0.26, 0.82, 4.1, 5.6, 6.6], "RPBE": [0.22, 0.68, 5.6, 6.8, 7.7], "bonds_at_the_saddle": "Zr–F 2.66 Å", "log10_prefactor": 12.8}, {"step": "ZrF* → Zr* + F*", "rev-vdW-DF2": [0.88, 1.68, -5.7, -2.5, -0.4], "r²SCAN+rVV10": [0.84, 1.74, -6.3, -3.1, -0.8], "optB88-vdW": [0.91, 1.68, -5.7, -2.6, -0.4], "RPBE": [1.07, 1.78, -6.7, -3.4, -1.1], "bonds_at_the_saddle": "Zr–F 2.95 Å", "log10_prefactor": 12.3}, {"step": "ZrF3* + F* → ZrF4*", "note": "Its top isn't a converged saddle, but is held where a learned potential's was.", "rev-vdW-DF2": [0.19, 0.68, 6.5, 7.7, 8.6], "r²SCAN+rVV10": [0.24, 0.75, 5.7, 7.1, 8.1], "optB88-vdW": [0.13, 0.62, 7.0, 8.2, 9.0], "RPBE": [0.32, 0.32, 9.3, 9.9, 10.4], "log10_prefactor": 13.7}, {"step": "SiF* + F* → SiF2*", "times": "2", "rev-vdW-DF2": [0.26, 0.86, 3.6, 5.2, 6.4], "r²SCAN+rVV10": [0.24, 1.02, 1.9, 3.8, 5.1], "optB88-vdW": [0.18, 0.82, 4.0, 5.6, 6.6], "RPBE": [0.15, 0.88, 3.4, 5.0, 6.2], "bonds_at_the_saddle": "Si–F 2.25 Å", "log10_prefactor": 12.8}, {"step": "SiF2* → SiF2(g)", "times": "2", "rev-vdW-DF2": [2.09, 2.09, -4.5, -0.8, 1.7], "r²SCAN+rVV10": [2.57, 2.57, -9.6, -5.0, -1.8], "optB88-vdW": [2.03, 2.03, -3.9, -0.3, 2.2], "RPBE": [1.71, 1.71, -0.5, 2.5, 4.5], "log10_prefactor": 17.5}, {"step": "Zr* → Zr(s)", "reaction_energy_eV": {"rev-vdW-DF2": 0.42, "r²SCAN+rVV10": 0.54, "optB88-vdW": 0.37, "RPBE": 0.44}}, {"step": "1/2 Zr(s) + Si* → 1/2 ZrSi2(s)", "times": "2", "reaction_energy_eV": {"rev-vdW-DF2": -0.78, "r²SCAN+rVV10": -0.8, "optB88-vdW": -0.73, "RPBE": -0.72}}]}, {"dose": "SiH4", "sum": "4 SiH4(g) → 8 H2(g) + 4 Si*", "steps": [{"step": "SiH4(g) → SiH4*", "times": "4", "rev-vdW-DF2": [-0.35, 0.0, 5.2, 5.1, 5.1], "r²SCAN+rVV10": [-0.35, 0.0, 5.2, 5.1, 5.1], "optB88-vdW": [-0.36, 0.0, 5.2, 5.1, 5.1], "RPBE": [0.14, 0.14, 1.3, 1.8, 2.1]}, {"step": "SiH4* → SiH3* + H*", "times": "4", "note": "Its top is the highest of several saddles.", "rev-vdW-DF2": [-1.35, 0.17, 10.3, 10.5, 10.7], "r²SCAN+rVV10": [-1.55, 0.19, 10.1, 10.4, 10.6], "optB88-vdW": [-1.26, 0.22, 9.7, 10.1, 10.3], "RPBE": [-1.23, 0.27, 9.3, 9.7, 10.0], "bonds_at_the_saddle": "Si–H 1.54 Å", "log10_prefactor": 12.0}, {"step": "SiH3* → SiH2* + H*", "times": "4", "rev-vdW-DF2": [-0.27, 0.48, 8.3, 9.1, 9.6], "r²SCAN+rVV10": [-0.37, 0.5, 8.2, 9.0, 9.5], "optB88-vdW": [-0.17, 0.59, 7.2, 8.2, 8.8], "RPBE": [-0.21, 0.56, 7.5, 8.4, 9.1], "bonds_at_the_saddle": "Si–H 2.18 Å", "log10_prefactor": 13.3}, {"step": "SiH2* → SiH* + H*", "times": "4", "rev-vdW-DF2": [-0.47, 0.27, 10.9, 11.3, 11.6], "r²SCAN+rVV10": [-0.57, 0.28, 10.8, 11.3, 11.6], "optB88-vdW": [-0.46, 0.3, 10.6, 11.1, 11.4], "RPBE": [-0.48, 0.26, 11.0, 11.4, 11.7], "bonds_at_the_saddle": "Si–H 2.05 Å", "log10_prefactor": 13.7}, {"step": "SiH* → Si* + H*", "times": "4", "rev-vdW-DF2": [-0.23, 0.49, 8.5, 9.3, 9.8], "r²SCAN+rVV10": [-0.21, 0.64, 6.9, 7.9, 8.7], "optB88-vdW": [-0.22, 0.51, 8.2, 9.1, 9.7], "RPBE": [-0.18, 0.52, 8.1, 8.9, 9.6], "bonds_at_the_saddle": "Si–H 2.09 Å", "log10_prefactor": 13.6}, {"step": "2 H* → H2*", "times": "8", "rev-vdW-DF2": [0.97, 1.3, 0.1, 2.5, 4.1], "r²SCAN+rVV10": [1.15, 1.46, -1.6, 1.0, 2.9], "optB88-vdW": [0.96, 1.33, -0.2, 2.1, 3.8], "RPBE": [0.93, 1.29, 0.2, 2.5, 4.1], "bonds_at_the_saddle": "H–H 1.20 Å", "log10_prefactor": 13.8}, {"step": "H2* → H2(g)", "times": "8", "rev-vdW-DF2": [0.14, 0.14, 13.0, 13.1, 13.1], "r²SCAN+rVV10": [0.17, 0.17, 13.0, 13.1, 13.1], "optB88-vdW": [0.11, 0.11, 13.0, 13.1, 13.1], "RPBE": [-0.06, 0.0, 13.0, 13.1, 13.1], "log10_prefactor": 14.3}]}]}, "competing_reactions": {"fastest_steps_of_each_reactant_and_ligand": {"ZrF4*": [{"step": "ZrF4* → ZrF3* + F*", "note": "Its top isn't a converged saddle, but is held where a learned potential's was.", "rev-vdW-DF2": [-0.19, 0.49, 8.8, 9.7, 10.3], "r²SCAN+rVV10": [-0.24, 0.51, 8.5, 9.5, 10.2], "optB88-vdW": [-0.13, 0.49, 8.7, 9.7, 10.3], "RPBE": [-0.32, 0.0, 13.0, 13.1, 13.1], "log10_prefactor": 14.0}, {"step": "ZrF4* + Si* → ZrF3* + SiF*", "values": "as above"}, {"step": "ZrF4* → ZrF4(g)", "rev-vdW-DF2": [1.19, 1.19, 5.4, 7.4, 8.8], "r²SCAN+rVV10": [1.5, 1.5, 2.1, 4.7, 6.5], "optB88-vdW": [1.26, 1.26, 4.7, 6.9, 8.4], "RPBE": [-0.11, 0.0, 13.0, 13.1, 13.1], "log10_prefactor": 17.9}], "SiH4*": [{"step": "SiH4* → SiH4(g)", "rev-vdW-DF2": [0.35, 0.35, 11.6, 12.1, 12.4], "r²SCAN+rVV10": [0.35, 0.35, 11.6, 12.1, 12.4], "optB88-vdW": [0.36, 0.36, 11.5, 12.0, 12.3], "RPBE": [-0.14, 0.0, 13.0, 13.1, 13.1], "log10_prefactor": 15.2}, {"step": "SiH4* → SiH3* + H*", "values": "as above"}, {"step": "SiH4* + F* → SiH3* + HF*", "note": "Its top isn't a converged saddle, but is held where a learned potential's was.", "rev-vdW-DF2": [0.25, 0.95, 2.8, 4.5, 5.7], "r²SCAN+rVV10": [0.23, 1.04, 1.9, 3.7, 5.0], "optB88-vdW": [0.37, 1.0, 2.3, 4.1, 5.3], "RPBE": [0.24, 1.06, 1.6, 3.5, 4.8], "log10_prefactor": 12.8}]}, "the_precursor_alone": {"about": "One dose and purge of the precursor on the clean face at 400 °C, in rev-vdW-DF2's simulation.", "gases_given_off_less_taken_up_per_nm2": {"SiF2(g)": 0.015, "ZrF4(g)": -0.012}, "left_on_each_nm2": {"Si*": 4.9}, "one_of_its_routes": "2 ZrSi2(s) + ZrF4(g) → 3 ZrSi(s) + SiF2(g) + 2 F*", "steps": [{"step": "ZrF4(g) → ZrF4*", "values": "as above"}, {"step": "ZrF4* + Si* → ZrF3* + SiF*", "values": "as above"}, {"step": "ZrF3* → ZrF2* + F*", "values": "as above"}, {"step": "ZrF2* → ZrF* + F*", "values": "as above"}, {"step": "ZrF* → Zr* + F*", "values": "as above"}, {"step": "SiF* + F* → SiF2*", "values": "as above"}, {"step": "SiF2* → SiF2(g)", "values": "as above"}, {"step": "Zr* → Zr(s)", "values": "as above"}, {"step": "ZrSi2(s) → ZrSi(s) + Si*", "times": "3", "reaction_energy_eV": {"rev-vdW-DF2": -0.1, "r²SCAN+rVV10": -0.19, "optB88-vdW": -0.13, "RPBE": -0.17}}, {"step": "1/2 Zr(s) + Si* → 1/2 ZrSi2(s)", "times": "2", "values": "as above"}]}, "by_thermodynamics": {"about": "Each reactant's most favourable overall reaction by itself or with the film, whatever its rate, among the calculated solids and this network's gases, by rev-vdW-DF2's free energy at 300 °C.", "ZrF4": {"reaction": "ZrF4(g) → ZrF4(s)", "electronic energy, and free energy at 200, 300 and 400 °C with each gas at 1 bar, in eV": {"rev-vdW-DF2": [-1.95, -0.85, -0.63, -0.42], "r²SCAN+rVV10": [-2.63, -1.52, -1.31, -1.09], "optB88-vdW": [-2.24, -1.14, -0.93, -0.71], "RPBE": [-0.47, 0.64, 0.85, 1.06]}, "agreement": "The functionals disagree on the sign at 300 °C, where they differ by up to 2.16 eV, or 232% of its mean size."}, "SiH4": {"reaction": "SiH4(g) → Si(s) + 2 H2(g)", "electronic energy, and free energy at 200, 300 and 400 °C with each gas at 1 bar, in eV": {"rev-vdW-DF2": [-0.24, -0.74, -0.84, -0.94], "r²SCAN+rVV10": [-0.18, -0.69, -0.78, -0.88], "optB88-vdW": [-0.2, -0.7, -0.8, -0.9], "RPBE": [0.0, -0.51, -0.6, -0.7]}, "agreement": "The functionals agree on the sign at 300 °C, where they differ by up to 0.24 eV, or 32% of its mean size."}}, "decomposition_in_the_gas": {"method": "Single points in Gaussian bases in our DFT code, on PBE0-D3(BJ) structures, for the single steps that a search with the learned potential OrbMol-v2 found likeliest. Saddles have transition-state theory's rates, and bonds that break without one a ceiling, from rejoining at every collision. The rates are for 10 Pa of the vapour in 100 Pa of N2, and are forward ones alone, so less is lost where the products rejoin. Surfaces, chains and routes of several steps aren't counted, and can be far faster. Against 5 measured rates of silanes' and aluminium alkyls' eliminations at high pressure, the rates were off by a mean factor of 18.1 in ωB97M-V, 19.8 in PBE0-D3(BJ) and 86.0 in r²SCAN-D4. As free-energy barriers, in ωB97M-V, 8 differences between them of over 0.2 eV (0.68 on average) were 29% off, and 100% had the right sign. So ωB97M-V missed our pass mark (tenfold, with differences under 50% off and 85% right in sign). No transition metal's rate was checked, nor the slowing at low pressure. These rates aren't in the simulation.", "ZrF4": {"fastest_at_400_°C": "ZrF4 → ZrF3 + F", "log10 of a ceiling on the calculated channels' forward rate per second at 200, 300 and 400 °C": {"ωB97M-V": [-54.4, -41.9, -33.3], "PBE0-D3(BJ)": [-52.9, -40.7, -32.3], "r²SCAN-D4": [-54.2, -41.8, -33.2], "ωB97M(2)": [-54.0, -41.6, -33.0], "CCSD(T)": [-54.4, -41.8, -33.2]}, "notes_on_the_results": {"doubts": ["The splitting of Zr2F8 isn't counted as decomposition. In ωB97M-V, 6.75% of the formula units in 10 Pa are single ZrF4 at 100 °C, and 100% at 400 °C. The total lacks their reactions with each other, and the oligomers' own channels."]}}, "SiH4": {"fastest_at_400_°C": "SiH4 → SiH2 + H2", "doubts": ["This molecule is one of the check's. At 837 °C and high pressure, ωB97M-V's rate for single molecules is 7.4 times too slow."], "log10 of the calculated channels' forward rate per second at 200, 300 and 400 °C": {"ωB97M-V": [-13.9, -9.4, -6.3], "PBE0-D3(BJ)": [-14.8, -10.2, -6.9], "r²SCAN-D4": [-15.2, -10.5, -7.2], "ωB97M(2)": [-14.9, -10.2, -7.0], "CCSD(T)": [-14.4, -9.8, -6.7]}}}}, "simulated_growth": {"about": "Simulated every 25 °C. Growth is the metal's atoms a nm² in the last cycle, and counts from 0.15. It's unlimited, as in chemical vapour deposition, if it's over 30 or if a dose of the precursor by itself still deposits over a quarter as much after 200 to 1,900 s of it, on the shared steps, which lack any traps or routes that this cycle's add. That deposit may then still be changing, by tenfold or more. What one reactant deposits otherwise is named at about that share, and etching is a net loss of the metal. Such rates assume an endless supply of gas. Self-limited growth needn't be saturated, since the cycle may clear the residues that stop a reactant by itself. A window is where growth is self-limited, the metal's share of the deposit is within 9 at.% of the film's, the precursor doesn't go on depositing with its residues, and no foreign solid is named. One is named only if it's favoured at the end of every dose (in unlimited growth, of the precursor's), among the elements and the incomplete set of compounds, nearly all binary, that were calculated. The face also has to hold over one atom a nm² of each of its foreign elements, even if only in whole ligands, so a solid may be favoured within a window too. Of several, the one that gains most for each of its atoms is named, though another may be more stable. All four functionals put every checked deposition from a halide, a carbonyl or RuO4 too far uphill, by about half of its enthalpy's mean size, so a lack of growth, or etching, may be false even where they agree.", "doubt": "In rev-vdW-DF2 ZrF4's dose is over 10,000 times its vapour pressure at 50 to 225 °C, so it would probably just condense there. The model doesn't let it, so any growth there may be false. Whether rev-vdW-DF2 has a window rests on which adsorbates are assumed to crowd each other.", "rev-vdW-DF2": {"°C": [100, 150, 200, 250, 300, 350, 400], "Zr in a cycle": [0, 0, 0, 0, 0.063, 0.58, 1.7], "Si in a cycle": [0, 0, 0, 0.0075, 0.13, 1.2, 3.4], "Zr from the precursor alone": [0, 0, 0, 0, 0, 0.0075, 0.005], "at_300_°C_where_the_cycles_give_no_growth": {"left_on_each_nm2": {"Si*": 16, "ZrF*": 1.1}, "most_limiting_step": "ZrF* → Zr* + F*, in the dose and purge of SiH4. Its barrier on the bare face is 1.68 eV. Made ten times faster both ways, it raises the growth a few cycles later from 0.063 to 0.28, the most of 9 tried that pile up no residue. Over the last 20 of 200 more cycles the mean growth is 0.28 with that haste, and 0.063 without. It makes a bare adatom, which real growth may not need."}}, "r²SCAN+rVV10": {"°C": [100, 150, 200, 250, 300, 350, 400], "Zr in a cycle": [0, 0, 0, 0, 0.022, 0.33, 0.93], "Si in a cycle": [0, 0, 0, 0, 0.045, 0.66, 1.9], "Zr from the precursor alone": [0, 0, 0, 0, 0.0054, 0, 0], "still_changing_in_the_last_cycle": "100 °C", "at_325_°C_where_the_cycles_give_no_growth": {"left_on_each_nm2": {"Si*": 16, "ZrF*": 1.2}, "most_limiting_step": "ZrF* → Zr* + F*, in the dose and purge of SiH4. Its barrier on the bare face is 1.74 eV. Made ten times faster both ways, it raises the growth a few cycles later from 0.097 to 0.63, the most of 11 tried that pile up no residue. Over the last 20 of 200 more cycles the mean growth is 0.63 with that haste, and 0.097 without. It makes a bare adatom, which real growth may not need."}}, "optB88-vdW": {"°C": [100, 150, 200, 250, 300, 350, 400], "Zr in a cycle": [0, 0, 0, 0, 0.085, 0.63, 1.8], "Si in a cycle": [0, 0, 0, 0.0073, 0.17, 1.3, 3.5], "Zr from the precursor alone": [0, 0, 0, 0, 0.0071, 0.025, 0.01], "at_300_°C_where_the_cycles_give_no_growth": {"left_on_each_nm2": {"Si*": 16, "ZrF*": 1.4}, "most_limiting_step": "ZrF* → Zr* + F*, in the dose and purge of SiH4. Its barrier on the bare face is 1.68 eV. Made ten times faster both ways, it raises the growth a few cycles later from 0.085 to 0.38, the most of 9 tried that pile up no residue. Over the last 20 of 200 more cycles the mean growth is 0.33 with that haste, and 0.085 without. It makes a bare adatom, which real growth may not need."}}, "RPBE": {"outcomes": {"50 to 500 °C": "no growth of ZrSi2", "525 to 650 °C": "self-limited growth, off the film's composition"}, "°C": [100, 150, 200, 250, 300, 350, 400], "Zr in a cycle": [0, 0, 0, 0, 0, 0, 0.012], "Si in a cycle": [0, 0, 0, 0, 0.0056, 0.012, 0.021], "Zr from the precursor alone": [0, 0, 0, 0, 0, 0, 0.0053], "at_400_°C_where_the_cycles_give_no_growth": {"left_on_each_nm2": {"Si*": 6.6}, "most_limiting_step": "SiF* + F* → SiF2*, in the dose and purge of ZrF4. Its barrier on the bare face is 0.88 eV. Made ten times faster both ways, it raises the growth a few cycles later from 0.012 to 0.034, the most of 9 tried that pile up no residue. Over the last 20 of 200 more cycles the mean growth is 0.032 with that haste, and 0.012 without."}}, "rev-vdW-DF2, if every adsorbate crowds every other": {"50 to 475 °C": "no growth of ZrSi2", "500 to 550 °C": "self-limited growth", "575 to 650 °C": "self-limited growth; a dose converts or removes nearly all of the main solid within reach, so the amounts may depend on that assumed depth"}}, "one_simulated_cycle": {"about": "Cycle 4 of rev-vdW-DF2's simulation at 375 °C, on each nm². Only the largest amounts are given.", "doses": [{"dose": "ZrF4", "gases_given_off_less_taken_up": {"SiF2(g)": 2.2, "ZrF4(g)": -1.2}, "left_after_its_purge": {"Si*": 13, "ZrF*": 0.5}, "change_in_solids": {"ZrSi2(s)": 0.76}}, {"dose": "SiH4", "gases_given_off_less_taken_up": {"H2(g)": 8.9, "SiH4(g)": -4.5, "ZrF4(g)": 0.12}, "left_after_its_purge": {"Si*": 16}, "change_in_solids": {"ZrSi2(s)": 0.36}}]}, "simulated_window_up_to_400_°C": {"rev-vdW-DF2": "325 to 400 °C", "r²SCAN+rVV10": "350 to 400 °C", "optB88-vdW": "325 to 400 °C", "RPBE": "none", "agreement": "The functionals disagree on whether there is one.", "rev-vdW-DF2, if every adsorbate crowds every other": "none", "rev-vdW-DF2, if a metal atom can join or leave the film with one halogen, as at a kink": "175 to 400 °C"}}